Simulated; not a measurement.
{"formula": "Ca2Au5Al3", "space_group": "Cmc2_1", "property": "Mössbauer parameters", "of": {"nucleus": "197Au"}, "method": {"name": "r²SCAN", "program": "dft", "known_error": "Those of linear gold(I) were 11 to 38% too small, and those of square-planar gold(III) up to 1.9 mm/s off, most of all where the measured one is near zero."}, "notes": ["Spin–orbit coupling is left out, which can move the gradients at and beside Au. In our tests it moved some heavy elements' by next to nothing, and Bi's in Bi₂Se₃ by over half.", "The line was fitted to shifts from −1.47 to +2.45 mm/s, so one outside that range may be further off."], "caution": "Some of these results are doubtful; see the notes after them.", "values": {"sites": {"Au1": {"isomer_shift_mm_per_s": null, "quadrupole_splitting_mm_per_s": 2.0, "Vzz_1e21_V_per_m2": 17.9, "asymmetry": 0.54, "Vzz_axis": "at 73° to its shortest bond (to Al)"}, "Au2": {"isomer_shift_mm_per_s": null, "quadrupole_splitting_mm_per_s": 0.39, "Vzz_1e21_V_per_m2": 3.66, "asymmetry": 0.24, "Vzz_axis": "towards a neighbouring Au"}, "Au3": {"isomer_shift_mm_per_s": null, "quadrupole_splitting_mm_per_s": -0.29, "Vzz_1e21_V_per_m2": -2.6, "asymmetry": 0.59, "Vzz_axis": "at 20° to its shortest bond (to Al)"}, "Au4": {"isomer_shift_mm_per_s": null, "quadrupole_splitting_mm_per_s": -1.21, "Vzz_1e21_V_per_m2": -11.4, "asymmetry": 0.12, "Vzz_axis": "at 83° to its shortest bond (to Al)"}, "Au5": {"isomer_shift_mm_per_s": null, "quadrupole_splitting_mm_per_s": 0.77, "Vzz_1e21_V_per_m2": 7.27, "asymmetry": 0.17, "Vzz_axis": "at 80° to its shortest bond (to Al)"}}}, "structure": {"cell": {"a": 4.5, "b": 24.503, "c": 7.103}, "sites": [["Ca", "4a", 0, 0.0211, 0], ["Ca", "4a", 0, 0.3205, 0.0749], ["Au", "4a", 0, 0.1027, 0.6977], ["Au", "4a", 0, 0.2089, 0.882], ["Au", "4a", 0, 0.2117, 0.3035], ["Au", "4a", 0, 0.3817, 0.4797], ["Au", "4a", 0, 0.4491, 0.8067], ["Al", "4a", 0, 0.1076, 0.3291], ["Al", "4a", 0, 0.2804, 0.5946], ["Al", "4a", 0, 0.4486, 0.1812]], "relaxed_in": "r²SCAN", "starting_structure": "a calculated one from the Alexandria database"}, "ground_state": {"method": "r²SCAN", "program": "dft", "energy_above_hull_meV_per_atom": 84, "magnetic_order": "none"}, "notes_on_the_results": {"notes": ["The parameters are for atoms at rest. Velocities are for the γ ray of 77.3 keV. The splitting has the sign of eQVzz, for the ground level's tabulated quadrupole moment Q of +547 mb (Stone, IAEA, INDC(NDS)-0833, 2021). A site's number counts its element's sites in the structure's order.", "At Au1 the isomer shift comes out as +5.39 mm/s.", "At Au2 the isomer shift comes out as +3.02 mm/s.", "At Au3 the isomer shift comes out as +4.96 mm/s.", "At Au3, a coarser mesh of k-points changes the quadrupole splitting by 0.01 mm/s.", "At Au4 the isomer shift comes out as +3.16 mm/s.", "At Au5 the isomer shift comes out as +4.92 mm/s.", "By Löwdin's projections in the DFT code, Au1's d orbitals hold 9.63 electrons, and dxy + dx²−y² − (dxz + dyz)/2 − dz² is 0.00, with z along the axis of Vzz; Au4's d orbitals hold 9.69 electrons, and dxy + dx²−y² − (dxz + dyz)/2 − dz² is −0.01, with z along the axis of Vzz; Au5's d orbitals hold 9.59 electrons, and dxy + dx²−y² − (dxz + dyz)/2 − dz² is −0.01, with z along the axis of Vzz. These counts move charge from anions to cations, so they compare only between sites with like neighbours, and to about 0.03 electron. A positive imbalance makes Vzz more positive, but uneven p orbitals, which aren't counted, often outweigh it.", "The isomer shift is against a source in Pt, from the density at the nucleus by a straight line that is fitted to the measured shifts of 12 sites. It misses those by nearly a fifth of their range, so the shift isn't given as a value."]}, "run_times": {"this_property": ["r²SCAN single point with electric field gradients (20 atoms, 560 k-points): 4.3 min on 4 vCPUs (Intel Xeon).", "r²SCAN single point with electric field gradients on a coarser k-mesh as a check (20 atoms, 288 k-points): 98 s on 4 vCPUs (Intel Xeon).", "r²SCAN single point (20 atoms, 288 k-points): 52 s on 16 vCPUs (Intel Xeon).", "Together these used 38 vCPU-minutes."]}}